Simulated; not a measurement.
{"formula": "KUCl6", "space_group": "C2", "property": "band gap", "method": {"name": "HSE06, without phonons or spin–orbit coupling", "program": "dft", "known_error": "We have no test on such magnets, and in our tests on four magnetic dioxides of actinides HSE06 missed the measured gap by 0.3 eV on average."}, "notes": ["The least direct gap is taken within one spin.", "Spin–orbit coupling, which is left out, splits a partly filled f shell, and may change this gap markedly.", "Coordinates of k are in the reciprocal axes of the conventional cell.", "The remaining notes are on the crystal's structure and ground state.", "The ground state's moments on uranium are the spins alone, without the orbital moments that spin–orbit coupling brings. The real moments on uranium, and their order, may be quite different, or they may vanish.", "r²SCAN+U can choose the wrong magnetic order, or give one to a crystal that really has none."], "caution": "The crystal's structure or ground state is in some doubt; see the notes after the results.", "values": {"band_gap_eV": 3.82, "gap_type": "indirect, but nearly direct", "valence_top_at": "zone-boundary point k = (0, 1, 0)", "conduction_bottom_at": "zone-boundary point k = (0, 0, 0.5)", "least_direct_gap_eV": 3.84, "least_direct_gap_at": "zone-boundary point k = (0, 1, 0)", "band_gap_with_spin_orbit_eV": null, "sizes_of_the_largest_moments_within_atomic_spheres_μB": {"U": 1.06}}, "structure": {"cell": {"a": 6.53, "b": 12.5, "c": 7.435, "beta": 108.22}, "sites": [["K", "2a", 0, 0, 0], ["U", "2b", 0, 0.193, 0.5], ["Cl", "4c", 0.2189, 0.1917, 0.2725], ["Cl", "4c", 0.2411, 0.049, 0.6997], ["Cl", "4c", 0.2434, 0.3363, 0.6956]], "relaxed_in": "r²SCAN+U (U = 1 eV on uranium)", "starting_structure": "a calculated one, made by putting other elements into a structure from the Materials Project or the Crystallography Open Database and relaxing it with the learned potential PET-OMat"}, "ground_state": {"method": "r²SCAN+U", "program": "dft", "energy_above_hull_meV_per_atom": 19, "band_gap_eV": 2.45, "band_gap_with_spin_orbit_eV": 2.16, "magnetic_order": "ferromagnetic", "kind_of_order_is_decided_in_this_method": false}, "notes_on_the_results": {"notes": ["Both edges belong to the majority spin.", "HSE06 with spin–orbit coupling isn't set up here for magnets. The change that the coupling makes in r²SCAN+U would leave a gap of 3.53 eV, but what it does to this partly filled shell there needn't hold in HSE06.", "The remaining notes are on the crystal's structure and ground state.", "The crystal lies 19 meV per atom above another structure of this formula, one built by analogy with a form of KTaCl₆, in space group C2/c.", "The magnetic order is undecided, since the lowest states are too close to rank with confidence."]}, "run_times": {"this_property": ["HSE06 single point with band energies, 2 runs (8 atoms, 30 k-points, bands at 4 k-points, spin-polarised): 2.7 to 4.9 min each on 16 vCPUs (Intel Xeon).", "PBEsol+U single point, 2 runs (8 atoms, 12 k-points, spin-polarised): 6 to 12 s each on 4 vCPUs (Intel Xeon 6975P-C).", "PBEsol+U search for the lowest filling of the orbitals (8 atoms, 12 k-points, spin-polarised, light settings): 60 s on 4 vCPUs (Intel Xeon 6975P-C).", "Together these used 2.1 vCPU-hours."]}}